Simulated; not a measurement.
{"material": "amorphous Ge₂₄S₅₀Te₂₆", "nominal_atomic_percent": {"Ge": 24.0, "S": 50.0, "Te": 26.0}, "how_its_cells_were_made": "A learned potential (a NEP) cooled 6 melts of about 100 atoms (starting temperature 1200 K) at 0.7 K/ps, under 0.3 GPa, and another, PET-MAD, annealed them. VASP, in r²SCAN+rVV10 without spin, then relaxed each glass's atoms and volume at 0 K. The melts were cooled under a load, which was chosen to bring six trial glasses near their measured densities. So fast a quench leaves more disorder than a real glass has, and the composition may really crystallise or unmix.", "cell": "Number 4 of 6. One cell's values scatter about the glass's.", "atoms_in_the_cell": {"Ge": 24, "S": 50, "Te": 26}, "structure": {"method": "A learned potential's quench, last relaxed in r²SCAN+rVV10 by our DFT code.", "cubic_cell_side_angstrom": 14.641, "positions_angstrom": {"Ge": [[13.59, 8.22, 3.7], [9.97, 7.83, 7.95], [5.75, 7.93, 0.94], [9.96, 5.02, 7.06], [13.78, 6.65, 11.32], [6.1, 13.87, 8.42], [10.15, 10.7, 8.57], [4.17, 10.56, 2.51], [6.85, 4.04, 5.97], [12.06, 13.41, 9.64], [13.11, 5.35, 5.6], [10.43, 11.32, 14.24], [0.37, 13.86, 11.8], [4.06, 5.09, 5.96], [0.92, 12.0, 2.65], [3.5, 14.14, 10.44], [1.32, 5.83, 3.71], [8.83, 8.25, 14.0], [0.84, 5.72, 8.2], [9.0, 13.84, 8.26], [5.83, 6.91, 12.88], [12.28, 8.58, 13.06], [12.5, 10.61, 2.32], [2.69, 12.71, 4.8]], "S": [[9.6, 12.12, 6.96], [7.65, 13.2, 9.9], [4.67, 5.97, 11.26], [5.08, 12.13, 7.62], [4.3, 11.17, 4.65], [13.66, 6.68, 7.29], [0.97, 6.97, 10.07], [10.36, 10.81, 1.79], [5.21, 8.94, 13.65], [12.51, 10.03, 4.48], [2.13, 10.53, 1.45], [14.3, 7.62, 13.26], [13.58, 12.48, 1.78], [0.3, 4.27, 4.98], [9.36, 6.88, 6.0], [10.51, 5.95, 9.0], [13.63, 8.84, 1.56], [6.06, 6.12, 5.92], [12.83, 14.26, 11.58], [0.79, 11.49, 4.82], [3.41, 5.1, 3.83], [4.58, 8.34, 2.75], [1.48, 0.44, 10.3], [11.91, 7.88, 10.97], [0.94, 5.93, 1.54], [10.73, 0.44, 8.87], [11.63, 9.29, 7.66], [2.91, 6.28, 7.46], [1.02, 7.9, 4.48], [8.32, 3.61, 7.61], [2.81, 14.09, 6.53], [8.55, 9.19, 8.99], [8.81, 10.3, 13.11], [11.58, 3.79, 6.1], [4.88, 3.02, 6.34], [7.92, 8.21, 1.4], [2.23, 13.79, 2.87], [5.4, 5.85, 0.19], [13.47, 4.47, 11.76], [4.73, 0.82, 9.17], [8.11, 3.3, 4.31], [0.69, 3.55, 8.64], [7.5, 0.27, 7.0], [8.01, 6.92, 12.4], [12.29, 6.43, 3.84], [10.72, 11.76, 10.42], [10.26, 13.52, 13.89], [10.9, 7.55, 14.47], [4.48, 14.45, 12.45], [12.46, 10.77, 13.41]], "Te": [[13.55, 0.21, 5.47], [4.88, 0.91, 1.59], [6.37, 4.98, 9.82], [10.69, 14.26, 4.76], [13.61, 2.89, 0.23], [5.8, 0.13, 4.02], [7.94, 14.05, 13.34], [3.53, 11.68, 9.65], [7.33, 1.52, 0.48], [11.01, 1.14, 2.6], [9.78, 3.62, 11.61], [13.86, 12.53, 8.02], [1.29, 11.37, 11.73], [6.02, 11.78, 1.12], [7.24, 2.7, 11.07], [3.18, 13.01, 13.91], [7.54, 12.81, 3.13], [7.13, 4.28, 2.28], [9.56, 4.89, 1.21], [10.19, 2.77, 14.16], [13.71, 1.51, 2.88], [1.01, 0.09, 14.18], [13.13, 3.48, 9.59], [14.21, 10.41, 9.7], [1.56, 1.34, 5.71], [1.53, 3.75, 0.69]]}}, "density": {"method": "The volume that VASP's r²SCAN+rVV10 gave after the learned potential's quench.", "known_error": "It was about 4% under the measured density in 32 chalcogenide glasses and films.", "g_per_cm3": 3.53}, "thermal_conductivity": {"method": "Calculated by the harmonic theory of Allen and Feldman, in r²SCAN+rVV10 without spin, by our plane-wave PAW DFT code. That relaxed the cell's atoms again at its volume, to 0.003 eV/Å, and found its force constants by perturbation theory, at 300 eV and Γ. They were interpolated to 4×4×4 wavevectors. The long-ranged forces of the Born charges are left out in this cell, where the filled and empty levels at that k-point, which may be a defect's, lie within 0.5 eV, and the levels there are smeared by 0.05 eV. A mode's diffusivity sums its couplings to the others by the heat flux, and we gave that sum's delta function a Gaussian's standard deviation of 0.5 meV, which is four spacings of the lower half of the modes. The modes have Bose–Einstein statistics, and the structure is frozen at every temperature. Anharmonicity, the long free paths of sound waves, any electrons' heat and a film's interfaces are left out.", "known_error": "It usually reads low, and it failed its check on changes. For about 35 chalcogenide glasses and films at room temperature, it gave a median of about 0.75 of the measured value, and 0.6 to 1.15 for eight in ten. Most bulk selenides read about 0.7, as did Ge₂Sb₂Te₅, the best-measured film, while one laboratory's films and two Te-rich glasses mostly read high. It followed the changes among bulk Ge–Ga–Se glasses, but among like tellurides it did worse than assuming none. Other temperatures are unchecked, and many such glasses soften or crystallise below 600 K.", "at_300_k_w_per_m_k": 0.132, "along_x_y_and_z_at_300_k_w_per_m_k": [0.176, 0.0969, 0.124], "by_temperature_w_per_m_k": {"100 K": 0.113, "150 K": 0.123, "200 K": 0.128, "250 K": 0.131, "300 K": 0.132, "400 K": 0.134, "500 K": 0.135, "600 K": 0.136}}, "run_times": ["r²SCAN+rVV10 relaxation, perturbation theory and Allen–Feldman sums in our DFT code (100 atoms): 759 s on 16 vCPUs (AMD EPYC)."]}